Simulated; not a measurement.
{"formula": "NaBS4O14", "space_group": "P2_1/c", "property": "effective masses", "method": {"name": "r²SCAN without spin–orbit coupling or phonons, as the bare bands' conductivity masses, averaged over each edge's carriers at 300 K", "program": "The DFT code and BoltzTraP2 26.3.1", "known_error": "We have no test on bands as narrow as its holes', whose masses depend strongly on the functional, and whose real carriers often hop as small polarons, while in our tests the electrons' masses of 12 semiconductors were 8% off HSE06's."}, "notes": ["A carrier's mass is the harmonic mean over directions.", "The distance to the next band is the least at one k-point, among the states within 0.1 eV of the edge.", "A density-of-states mass gives the effective density of states at 300 K, and can lie under the conductivity mass where a band isn't parabolic.", "Values are capped at 50 mₑ. A heavier mass is only rough, and the interpolation's noise can make it far too light.", "Coordinates of k are in the reciprocal axes of the conventional cell.", "The remaining notes are on the crystal's structure and ground state.", "The gap in r²SCAN is typically 20 to 30% too narrow, by our tests."], "structure": {"cell": {"a": 10.998, "b": 8.654, "c": 12.754, "beta": 109.86}, "sites": [["Na", "4e", 0.1989, 0.2327, 0.0737], ["B", "4e", 0.2598, 0.727, 0.3319], ["S", "4e", 0.0813, 0.611, 0.6749], ["S", "4e", 0.1181, 0.5962, 0.9075], ["S", "4e", 0.3032, 0.0769, 0.8509], ["S", "4e", 0.4521, 0.6262, 0.2696], ["O", "4e", 0.0445, 0.1445, 0.8995], ["O", "4e", 0.0379, 0.7219, 0.9144], ["O", "4e", 0.0613, 0.5241, 0.7818], ["O", "4e", 0.1344, 0.0333, 0.4784], ["O", "4e", 0.1477, 0.7378, 0.2261], ["O", "4e", 0.1655, 0.514, 0.641], ["O", "4e", 0.2254, 0.1257, 0.7424], ["O", "4e", 0.2514, 0.6523, 0.9091], ["O", "4e", 0.2538, 0.5762, 0.3821], ["O", "4e", 0.3325, 0.179, 0.943], ["O", "4e", 0.3814, 0.5905, 0.1569], ["O", "4e", 0.3839, 0.7507, 0.3159], ["O", "4e", 0.4143, 0.1614, 0.1956], ["O", "4e", 0.4443, 0.023, 0.8475]], "relaxed_in": "r²SCAN", "starting_structure": "a calculated one from the Materials Project"}, "values": {"electron_mass_mₑ": 0.82, "electron_masses_by_direction_mₑ": {"at 7° from c": 0.72, "along b": 0.86, "at 7° from the normal to the bc plane": 0.89}, "electron_density_of_states_mass_mₑ": 0.8, "effective_density_of_conduction_states_at_300_K_per_cm3": 1.8e+19, "conduction_bottom_at": "Γ", "distance_to_the_next_conduction_band_eV": 0.47, "hole_mass_mₑ": 34, "hole_masses_by_direction_mₑ": {"along [101]": 19, "along b": 40, "at 8° from [10−1]": "over 50"}, "hole_density_of_states_mass_mₑ": 17, "effective_density_of_valence_states_at_300_K_per_cm3": 1.8e+21, "valence_top_at": "zone-boundary point k = (0.5, 0, 0)", "distance_to_the_next_valence_band_eV": 0.0}, "ground_state": {"method": "r²SCAN", "program": "dft", "energy_above_hull_meV_per_atom": 0, "magnetic_order": "none"}, "notes_on_the_results": {"notes": ["Holes, whose edge lies at the zone-boundary point k = (0.5, 0, 0): 18.9 mₑ along [101], 40.2 along b and 93 at 8° from [10−1], with a harmonic mean of 33.8. Their density-of-states mass, with all bands and valleys, is 17.3 mₑ. At the edge's own wavevector, the next band lies 0.04 eV lower. Among the states within 0.1 eV of the edge, that vertical distance falls to zero."]}, "run_times": {"this_property": ["r²SCAN single point with band energies, 7 runs (80 atoms, 12 k-points): from 14 s (bands at 1 k-point) to 6.6 min (bands at 320 k-points) on 16 vCPUs (Intel Xeon), summing to 19 min.", "BoltzTraP2, band interpolation and Boltzmann transport (80 atoms, 24 bands, 388 irreducible k-points): 14 s on 4 vCPUs (AMD EPYC).", "Together these used 5.0 vCPU-hours."]}}